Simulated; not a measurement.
{"formula": "Cs3Cu2I5", "space_group": "Pnma", "property": "relaxed structure and ground state", "method": {"name": "r²SCAN0", "program": "dft", "in_general": "The crystal is relaxed with density functional theory in a plane-wave PAW code, using r²SCAN0, a hybrid of r²SCAN with a quarter of exact exchange, with spin. DFT starts from a learned potential's guess (PET-MAD or PET-OMat) where that lies near the starting structure, and from the starting structure too where the guess goes far. A few collinear magnetic orders are tried wherever a moment survives, and the relaxation keeps the starting symmetry unless such an order lowers it. All this is at 0 K, for perfectly ordered crystals, without zero-point energy, spin–orbit coupling, a Hubbard U or long-range dispersion forces. Here r²SCAN relaxes each crystal first and searches its magnetic orders. r²SCAN0 then relaxes it again on a coarser k-mesh, and its energy is corrected to the usual mesh by the change that r²SCAN shows between the two. In HSE06, where we tested it, that leaves an error of about 2 meV per atom in an insulator, and up to 20 in a metal. Where both functionals give a crystal no moments and a gap of over 0.15 eV, and r²SCAN shows that the coarser mesh displaces its structure, that is corrected in the same way.", "caveats": ["r²SCAN0 is meant for wide gaps. In our tests, those that it put under 5 eV were 0.8 eV too wide on average.", "Spin–orbit coupling, which is left out, may narrow this gap. In our tests on 207 iodides, pooled over methods from PBE and r²SCAN to hybrids and G₀W₀, it took 0.2 eV off the gap in the median, and up to 0.5."]}, "structure": {"cell": {"a": 10.262, "b": 11.709, "c": 14.506}, "sites": [["Cs", "4c", 0.0926, 0.25, 0.0499], ["Cs", "8d", 0.0516, 0.5115, 0.3251], ["Cu", "4c", 0.2129, 0.25, 0.4566], ["Cu", "4c", 0.2455, 0.25, 0.6308], ["I", "4c", 0.1589, 0.25, 0.793], ["I", "4c", 0.2944, 0.25, 0.2882], ["I", "4c", 0.464, 0.25, 0.0122], ["I", "8d", 0.1928, 0.5625, 0.051]], "relaxed_in": "r²SCAN0", "starting_structure": "a measured one from the Crystallography Open Database", "before_relaxation": {"space_group": "Pnma", "cell": {"a": 10.174, "b": 11.653, "c": 14.362}, "sites": [["Cs", "4c", 0.0948, 0.25, 0.0506], ["Cs", "8d", 0.0524, 0.5103, 0.3217], ["Cu", "4c", 0.2125, 0.25, 0.4527], ["Cu", "4c", 0.2409, 0.25, 0.6299], ["I", "4c", 0.1574, 0.25, 0.7931], ["I", "4c", 0.3012, 0.25, 0.2837], ["I", "4c", 0.4682, 0.25, 0.0108], ["I", "8d", 0.1918, 0.5609, 0.0516]]}}, "values": {"volume_Å3_per_atom": 43.58, "density_g_per_cm3": 4.42, "formation_energy_eV_per_atom": -1.307, "band_gap_eV": 4.78, "least_direct_gap_eV": 4.78, "magnetic_order": "none"}, "measured": ["Measured at an unlisted temperature: a = 10.174 Å, b = 11.653 Å and c = 14.362 Å (Jiang et al., RSC Advances, 2023; COD 7246300). The relaxed volume is 2.4% larger. In the measured cell, the relaxed fractional coordinates put every atom within 0.10 Å of its measured place."], "notes_on_the_results": {"notes": ["Relaxed Cs₃Cu₂I₅: space group Pnma, 40 atoms in the primitive cell, 43.58 Å³ per atom, 4.42 g/cm³", "Neighbours: Cs1 has 8 I at 3.79 to 4.03 Å and 1 Cu at 3.90 Å [CsI₈ triangular dodecahedron]. Cs2 has 9 I at 3.90 to 4.36 Å and 2 Cu at 3.97 and 4.18 Å. Cu1 has 1 Cu at 2.55 Å and 4 I (1 at 2.58, 1 at 2.59 and 2 at 2.76 Å) [CuI₄ tetrahedron, angles 105 to 119°]. Cu2 has 4 I (1 at 2.51, 2 at 2.56 and 1 at 3.56 Å) and 1 Cu at 2.55 Å [CuI₄, with angles of 86, 105, 118 and 121°]. I1 has 1 Cu at 2.51 Å and 5 Cs (1 at 3.79, 2 at 3.92 and 2 at 4.10 Å). I2 has 1 Cu at 2.58 Å and 6 Cs at 3.86 to 4.36 Å. I3 has 2 Cu at 2.59 and 3.56 Å and 5 Cs (1 at 3.85, 2 at 3.90 and 2 at 3.97 Å). I4 has 2 Cu at 2.56 and 2.76 Å (57° apart) and 5 Cs at 3.80 to 4.28 Å.", "Formation energy: −1.307 eV per atom, from bcc Cs (space group Im-3m), fcc Cu (space group Fm-3m) and solid I₂ (space group Cmce).", "Magnetism: no moments.", "r²SCAN had relaxed the crystal to 43.66 Å³ per atom.", "Band gap (r²SCAN0): 4.78 eV, direct, at Γ. Spin–orbit coupling, which is left out, may narrow this gap. In our tests on 207 iodides, pooled over methods from PBE and r²SCAN to hybrids and G₀W₀, it took 0.2 eV off the gap in the median, and up to 0.5. On this structure r²SCAN's gap is 2.91 eV, and direct. r²SCAN0 is meant for wide gaps. In our tests, those that it put under 5 eV were 0.8 eV too wide on average."]}, "run_times": {"this_calculation": ["The learned potential PET-MAD, first guess at the structure, which DFT may not use (40 atoms): 18 s on 4 vCPUs (AMD EPYC).", "r²SCAN single point, 2 runs (40 atoms): 25 s (24 k-points) and 27 s (8 k-points, spin-polarised) on 16 vCPUs (AMD EPYC).", "r²SCAN single point (40 atoms, 4 k-points): 28 s on 4 vCPUs (AMD EPYC).", "r²SCAN relaxation, 2 runs (40 atoms): 28 s (24 k-points, 2 steps) and 67 s (8 k-points, 6 steps) on 16 vCPUs.", "r²SCAN0 relaxation (40 atoms, 4 k-points, 6 steps): 5.6 min on 32 vCPUs (AMD EPYC).", "r²SCAN single point with band energies, 2 runs (40 atoms, 8 k-points): 16 s (bands at 5 k-points) and 56 s (bands at 42 k-points) on 16 vCPUs (AMD EPYC).", "r²SCAN0 single point (40 atoms, 4 k-points): 42 s on 32 vCPUs (AMD EPYC).", "Together these used 4.4 vCPU-hours."]}}